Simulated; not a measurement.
{"subject": "A step of wet etching: the Ge–O bond of Ge(OH)₂F–OSiH₃, attacked in water by H₃PO₄, with 3 further water molecules", "context": "The cluster is a free molecule that stands for one site of SiGe's oxide, with no lattice to hold it. The etchant is met in hot phosphoric acid. Clusters and etchants are crossed systematically, so this needn't be a workable etch, and one step's rate isn't a film's etch rate.", "cluster_smiles": "[OH][Ge:1]([OH])([F])[O:2][SiH3]", "etchant_smiles": "[OH:3]P(O)(O)=O", "numbered_atoms": "1 is the centre, 2 leaves it, and 3 or an atom like it attacks. Protons on N, O, S and halogens are free to move, so the names are of the starting forms.", "total_charge": 0, "method": {"search": "A learned potential (OrbMol-v2), with a correction for the solvent that we fitted to DFT, searched at random for the complexes, intermediates and saddles, with protons passing directly or by way of the other molecules. It kept only paths on which the named etchant breaks the named bond, though a water may bind the centre too, and which leave the cluster's other bonds whole. So an attack by another of the molecules, on another bond or on a capping group may be faster. Most of that search ran on a quicker network that we taught to copy the potential, which then refined the lowest. All structures are closed shells, so no path by way of radicals, or of the solid's own electrons and holes, was searched.", "structures_and_vibrations": "B3LYP-D4 in PySCF, in a C-PCM continuum of water with SMD's radii (but at least 2 Å for metals), then converged the lowest candidates, followed each saddle downhill to both its ends by relaxations in short steps, and gave the vibrations, by differences of its forces. Its basis is def2-SVP on H to F, and def2-TZVP on heavier atoms without the main groups' f functions, with diffuse functions on N, chalcogens and halogens. Every structure, vibration and energy here is from DFT or beyond. ", "energies": "Final energies are single points by PySCF, in the def2-TZVPD basis with density fitting, in SMD's continuum of water at 25 °C, with SMD18's radii for Br and I and at least 2 Å for each metal. Elements past Kr have def2's scalar-relativistic core potentials, and there is no other relativity, no spin–orbit coupling and no counterpoise correction. The second continuum is C-PCM, with 1.2 times the van der Waals radii (1.32 Å for H, and at least 2.4 Å for metals) and no surface tensions. The values in a vacuum are on the same structures. There most ions with two or more negative charges don't bind their last electrons, which only the basis holds in. CCSD(T) is a composite estimate of its basis limit in a vacuum, with ωB97M-V's solvation energy added: Hartree–Fock in quadruple zeta, MP2's correlation extrapolated from triple and quadruple zeta (both by PySCF), and Psi4's DLPNO-CCSD(T) less its local MP2 in triple zeta, with its normal cut-offs, but for a tight one on pairs and looser ones on triples. The bases are jun-cc-pV(n+d)Z for H, B to F and Al to Cl, cc-pwCVnZ for the d block, and aug-cc-pwCVnZ less its highest diffuse shell for the heavier p block, with core potentials from Cu on. The d block's outer cores and the heavier p block's d shells are correlated, and other cores are frozen. On 14 small reactions of ours, the local approximation was 0.014 eV (0.6% of their mean size) from canonical CCSD(T) on average, and at most 0.04 eV (3%), and bound every complex a little too weakly.", "charges_and_bond_orders": "Charges, Wiberg's bond orders (both in intrinsic atomic orbitals) and frontier levels are ωB97M-V's in SMD. Atoms are numbered by their lines in that point's own structure, and angles are in degrees.", "free_energies": "A free energy adds to each method's energy the zero-point and thermal terms of a rigid rotor and harmonic oscillator, with Grimme's free-rotor entropy for soft modes, at 1 mol/L. Each state is the lowest arrangement that was found for it, with no symmetry number or entropy of conformers, so values are for one bond. Changes of conformer and of hydrogen bonds, the moves of protons away from an intermediate's centre or within the reactants' and products' complexes, and a metal's uptake of water are all taken to be fast.", "barriers_and_rates": "The barrier is the largest rise in free energy along the path, from the separate reactants, their complex, or any intermediate that is reached before that rise's top. B3LYP-D4, with estimated thermal terms, judges which minima off the path are so reached. But where such a minimum seemed deep enough to raise the barrier, and its way in lay within about 30 kJ/mol of that top, ωB97M-V at 25 °C settles it for all methods. Every method's barrier is along the path that is lowest by ωB97M-V, which needn't be its own lowest. Rates are Eyring's, with no tunnelling or recrossing. The continuum is that of pure water at 25 °C at every temperature, which is a rough stand-in for a hot or concentrated bath, and its own entropy is counted in the energy. Bringing molecules together costs a gas's entropy here, so a barrier from the separate reactants probably grows too fast with temperature, by roughly 15 kJ/mol in 100 K, and these rates give no reliable activation energy."}, "known_errors": "These calculations missed their check against measurements, in every method. On 31 measured rates of molecules in water, ωB97M-V's barriers are 13 kJ/mol (17%) off on average, which is over a hundredfold in rate. It orders 49 of 53 clearly different pairs of molecules' rates rightly, but its differences are about as far off as the measured ones are large. Against 19 etch rates of Si, Ge and their compounds, each taken as one site's barrier, it's 27 kJ/mol (30%) off, and orders only 16 of 21 clear pairs rightly, so it doesn't predict selectivities. Its 22 activation energies are 30 kJ/mol (51%) too low on average. No molecule tested an oxidation, fluoride's attack on Si, or any bond of Si or Ge but Si–O, and nothing tested HfO₂, ZrO₂, a low-k film or any III–V compound but AlN. In our own tests, three new searches in place of the one, with an earlier and less thorough way of following them up, moved 102 barriers by 4 kJ/mol (6%) on average, 13 of them by over 10, and by at most 26. Converging and vibrating the structures again in a triple-zeta basis on every atom moved 21 smaller cases' barriers by 1.2 kJ/mol (1.4%) on average, and by at most 4. The forces leave out the grid's response. Adding it, on a finer grid, moved 34 structures' free energies by 0.3 kJ/mol on average (0.4% of a typical barrier), and by at most 3.", "separate_reactants": {"about": "The zero of every level is the cluster alone at 1 mol/L, and the etchant together with its waters at 1 mol/L, each in the continuum.", "cluster": {"centre": "Ge2", "centre's_charge": 1.88, "centre's_neighbours": [{"atoms": "Ge2–O5", "group": "O(Si), which leaves", "length_ang": 1.743, "bond_order": 0.77, "charge": -0.97, "hydrogen_bonds_accepted": 0}, {"atoms": "Ge2–O1", "group": "OH", "length_ang": 1.756, "bond_order": 0.81, "charge": -0.85, "hydrogen_bonds_accepted": 0, "angle_from_the_leaving_atom": 109}, {"atoms": "Ge2–O3", "group": "OH", "length_ang": 1.758, "bond_order": 0.81, "charge": -0.85, "hydrogen_bonds_accepted": 0, "angle_from_the_leaving_atom": 114}, {"atoms": "Ge2–F4", "group": "F", "length_ang": 1.76, "bond_order": 0.62, "charge": -0.57, "hydrogen_bonds_accepted": 0, "angle_from_the_leaving_atom": 105}], "highest_filled_eV": -11.279, "lowest_empty_eV": 0.424, "imaginary_modes_counted_as_real_per_cm": ["40i", "33i"]}, "etchant_with_its_waters": {"molecules": "H₃PO₄ + 3 H₂O", "highest_filled_eV": -11.023, "imaginary_modes_counted_as_real_per_cm": ["14i"]}}, "mechanism": "associative: the centre takes a new group, and the bond breaks afterwards", "lowest_path_found": [{"point": "the reactants' complex", "molecules": "GeSiH₅O₃F + H₃PO₄ + 3 H₂O", "free_energy_at_25_C_kJ_per_mol": {"ωB97M-V": 17.3, "PBE0-D3(BJ)": 8.4, "r²SCAN-D4": 7.0, "LC-ωPBE-D3(BJ)": 16.5, "ωB97M-V in C-PCM": 15.3}, "energy_without_thermal_terms_by_ωB97M-V_kJ_per_mol": -55.8, "centre": "Ge2", "centre's_charge": 1.84, "centre's_neighbours": [{"atoms": "Ge2–O5", "group": "O(Si), which leaves", "length_ang": 1.771, "bond_order": 0.71, "charge": -0.96, "hydrogen_bonds_accepted": 1}, {"atoms": "Ge2–O1", "group": "OH", "length_ang": 1.753, "bond_order": 0.83, "charge": -0.88, "hydrogen_bonds_accepted": 0, "angle_from_the_leaving_atom": 112}, {"atoms": "Ge2–O3", "group": "OH", "length_ang": 1.75, "bond_order": 0.83, "charge": -0.87, "hydrogen_bonds_accepted": 0, "angle_from_the_leaving_atom": 111}, {"atoms": "Ge2–F4", "group": "F", "length_ang": 1.753, "bond_order": 0.64, "charge": -0.57, "hydrogen_bonds_accepted": 0, "angle_from_the_leaving_atom": 105}]}, {"point": "saddle 1", "what": "Between the two ends of its descents, Ge2–O11 forms.", "unstable_mode_per_cm": "52i", "that_mode_mostly_changes": ["Ge2–O11"], "free_energy_at_25_C_kJ_per_mol": {"ωB97M-V": 23.5, "PBE0-D3(BJ)": 20.6, "r²SCAN-D4": 16.8, "LC-ωPBE-D3(BJ)": 25.3, "ωB97M-V in C-PCM": 15.4}, "energy_without_thermal_terms_by_ωB97M-V_kJ_per_mol": -44.2, "centre": "Ge2", "centre's_charge": 1.84, "centre's_neighbours": [{"atoms": "Ge2–O5", "group": "O(Si), which leaves", "length_ang": 1.764, "bond_order": 0.73, "charge": -0.96, "hydrogen_bonds_accepted": 1}, {"atoms": "Ge2–O1", "group": "OH", "length_ang": 1.755, "bond_order": 0.83, "charge": -0.85, "hydrogen_bonds_accepted": 0, "angle_from_the_leaving_atom": 119}, {"atoms": "Ge2–O3", "group": "OH", "length_ang": 1.773, "bond_order": 0.76, "charge": -0.82, "hydrogen_bonds_accepted": 1, "angle_from_the_leaving_atom": 113}, {"atoms": "Ge2–F4", "group": "F", "length_ang": 1.769, "bond_order": 0.61, "charge": -0.58, "hydrogen_bonds_accepted": 0, "angle_from_the_leaving_atom": 102}, {"atoms": "Ge2–O11", "group": "O(P)", "length_ang": 2.634, "bond_order": 0.11, "charge": -1.01, "hydrogen_bonds_accepted": 1, "angle_from_the_leaving_atom": 80}]}, {"point": "intermediate 1", "what": "an adduct", "molecules": "GeSiH₈PO₇F + 3 H₂O", "free_energy_at_25_C_kJ_per_mol": {"ωB97M-V": -7.4, "PBE0-D3(BJ)": -11.7, "r²SCAN-D4": -21.0, "LC-ωPBE-D3(BJ)": -7.4, "ωB97M-V in C-PCM": -21.3}, "energy_without_thermal_terms_by_ωB97M-V_kJ_per_mol": -77.1, "centre": "Ge2", "centre's_charge": 1.78, "centre's_neighbours": [{"atoms": "Ge2–O5", "group": "O(Si), which leaves", "length_ang": 1.806, "bond_order": 0.66, "charge": -0.95, "hydrogen_bonds_accepted": 1}, {"atoms": "Ge2–O1", "group": "OH", "length_ang": 1.794, "bond_order": 0.73, "charge": -0.82, "hydrogen_bonds_accepted": 1, "angle_from_the_leaving_atom": 119}, {"atoms": "Ge2–O3", "group": "OH", "length_ang": 1.792, "bond_order": 0.73, "charge": -0.83, "hydrogen_bonds_accepted": 1, "angle_from_the_leaving_atom": 118}, {"atoms": "Ge2–F4", "group": "F", "length_ang": 1.849, "bond_order": 0.49, "charge": -0.62, "hydrogen_bonds_accepted": 0, "angle_from_the_leaving_atom": 91}, {"atoms": "Ge2–O7", "group": "O(P)", "length_ang": 1.93, "bond_order": 0.47, "charge": -0.95, "hydrogen_bonds_accepted": 0, "angle_from_the_leaving_atom": 91}], "imaginary_modes_counted_as_real_per_cm": ["3i"]}, {"point": "saddle 2", "what": "Between the two ends of its descents, H28 moves from O13 to O5.", "unstable_mode_per_cm": "553i", "that_mode_mostly_changes": ["O13–H28", "O5–H28"], "free_energy_at_25_C_kJ_per_mol": {"ωB97M-V": 18.9, "PBE0-D3(BJ)": 14.7, "r²SCAN-D4": 2.8, "LC-ωPBE-D3(BJ)": 18.1, "ωB97M-V in C-PCM": 16.2}, "energy_without_thermal_terms_by_ωB97M-V_kJ_per_mol": -52.9, "centre": "Ge2", "centre's_charge": 1.79, "centre's_neighbours": [{"atoms": "Ge2–O5", "group": "OH(Si), which leaves", "length_ang": 1.943, "bond_order": 0.46, "charge": -0.88, "hydrogen_bonds_accepted": 0}, {"atoms": "Ge2–O1", "group": "OH", "length_ang": 1.777, "bond_order": 0.78, "charge": -0.86, "hydrogen_bonds_accepted": 0, "angle_from_the_leaving_atom": 90}, {"atoms": "Ge2–O3", "group": "OH", "length_ang": 1.794, "bond_order": 0.72, "charge": -0.82, "hydrogen_bonds_accepted": 1, "angle_from_the_leaving_atom": 87}, {"atoms": "Ge2–F4", "group": "F", "length_ang": 1.862, "bond_order": 0.49, "charge": -0.6, "hydrogen_bonds_accepted": 1, "angle_from_the_leaving_atom": 177}, {"atoms": "Ge2–O11", "group": "O(P)", "length_ang": 1.803, "bond_order": 0.63, "charge": -0.94, "hydrogen_bonds_accepted": 0, "angle_from_the_leaving_atom": 89}], "other_changing_bonds": [{"atoms": "O5–H28", "length_ang": 1.185, "bond_order": 0.44}, {"atoms": "O13–H28", "length_ang": 1.239, "bond_order": 0.39}]}, {"point": "intermediate 2", "what": "an adduct", "molecules": "GeSiH₈PO₇F + 3 H₂O", "free_energy_at_25_C_kJ_per_mol": {"ωB97M-V": 18.2, "PBE0-D3(BJ)": 16.2, "r²SCAN-D4": 6.1, "LC-ωPBE-D3(BJ)": 18.8, "ωB97M-V in C-PCM": 14.3}, "energy_without_thermal_terms_by_ωB97M-V_kJ_per_mol": -56.8, "centre": "Ge2", "centre's_charge": 1.79, "centre's_neighbours": [{"atoms": "Ge2–O5", "group": "OH(Si), which leaves", "length_ang": 1.981, "bond_order": 0.42, "charge": -0.84, "hydrogen_bonds_accepted": 0}, {"atoms": "Ge2–O1", "group": "OH", "length_ang": 1.774, "bond_order": 0.79, "charge": -0.86, "hydrogen_bonds_accepted": 0, "angle_from_the_leaving_atom": 88}, {"atoms": "Ge2–O3", "group": "OH", "length_ang": 1.789, "bond_order": 0.73, "charge": -0.82, "hydrogen_bonds_accepted": 1, "angle_from_the_leaving_atom": 85}, {"atoms": "Ge2–F4", "group": "F", "length_ang": 1.85, "bond_order": 0.5, "charge": -0.6, "hydrogen_bonds_accepted": 1, "angle_from_the_leaving_atom": 177}, {"atoms": "Ge2–O11", "group": "O(P)", "length_ang": 1.797, "bond_order": 0.64, "charge": -0.94, "hydrogen_bonds_accepted": 0, "angle_from_the_leaving_atom": 88}]}, {"point": "saddle 3", "what": "Between the two ends of its descents, Ge2–O5 breaks.", "unstable_mode_per_cm": "76i", "that_mode_mostly_changes": ["Ge2–O5"], "free_energy_at_25_C_kJ_per_mol": {"ωB97M-V": 49.5, "PBE0-D3(BJ)": 40.9, "r²SCAN-D4": 35.7, "LC-ωPBE-D3(BJ)": 48.5, "ωB97M-V in C-PCM": 51.3}, "energy_without_thermal_terms_by_ωB97M-V_kJ_per_mol": -25.9, "centre": "Ge2", "centre's_charge": 1.84, "centre's_neighbours": [{"atoms": "Ge2–O5", "group": "OH(Si), which leaves", "length_ang": 2.57, "bond_order": 0.12, "charge": -0.89, "hydrogen_bonds_accepted": 0}, {"atoms": "Ge2–O1", "group": "OH", "length_ang": 1.775, "bond_order": 0.76, "charge": -0.81, "hydrogen_bonds_accepted": 1, "angle_from_the_leaving_atom": 74}, {"atoms": "Ge2–O3", "group": "OH", "length_ang": 1.757, "bond_order": 0.81, "charge": -0.83, "hydrogen_bonds_accepted": 0, "angle_from_the_leaving_atom": 82}, {"atoms": "Ge2–F4", "group": "F", "length_ang": 1.768, "bond_order": 0.61, "charge": -0.58, "hydrogen_bonds_accepted": 0, "angle_from_the_leaving_atom": 171}, {"atoms": "Ge2–O10", "group": "O(P)", "length_ang": 1.765, "bond_order": 0.73, "charge": -0.93, "hydrogen_bonds_accepted": 0, "angle_from_the_leaving_atom": 82}]}, {"point": "the products' complex", "molecules": "GeH₅PO₇F⁻ + SiH₄O + H₃O⁺ + H₂O", "free_energy_at_25_C_kJ_per_mol": {"ωB97M-V": 23.6, "PBE0-D3(BJ)": 18.8, "r²SCAN-D4": 9.6, "LC-ωPBE-D3(BJ)": 23.5, "ωB97M-V in C-PCM": 24.3}, "energy_without_thermal_terms_by_ωB97M-V_kJ_per_mol": -52.2, "centre": "Ge2", "centre's_charge": 1.77, "centre's_neighbours": [{"atoms": "Ge2–O5", "group": "OH(Si), which leaves", "length_ang": 4.361, "bond_order": 0, "charge": -0.87, "hydrogen_bonds_accepted": 1}, {"atoms": "Ge2–O1", "group": "OH", "length_ang": 1.793, "bond_order": 0.74, "charge": -0.88, "hydrogen_bonds_accepted": 0}, {"atoms": "Ge2–O3", "group": "OH", "length_ang": 1.786, "bond_order": 0.76, "charge": -0.88, "hydrogen_bonds_accepted": 0}, {"atoms": "Ge2–F4", "group": "F", "length_ang": 1.852, "bond_order": 0.49, "charge": -0.65, "hydrogen_bonds_accepted": 0}, {"atoms": "Ge2–O11", "group": "O(P)", "length_ang": 1.965, "bond_order": 0.44, "charge": -0.97, "hydrogen_bonds_accepted": 0}, {"atoms": "Ge2–O12", "group": "OH", "length_ang": 1.81, "bond_order": 0.69, "charge": -0.83, "hydrogen_bonds_accepted": 1}]}], "barrier": {"at_25_C_kJ_per_mol": {"ωB97M-V": 56.9, "PBE0-D3(BJ)": 52.6, "r²SCAN-D4": 56.6, "LC-ωPBE-D3(BJ)": 55.9, "ωB97M-V in C-PCM": 72.6}, "range_over_the_methods_kJ_per_mol": 20.0, "that_range_as_percent_of_ωB97M-V's_barrier": 35, "by_ωB97M-V_it_runs": "from intermediate 1 to saddle 3", "its_parts_by_ωB97M-V_kJ_per_mol": {"energy_in_a_vacuum": 87.9, "the_continuum": -36.7, "zero_point_energy": 3.0, "thermal_enthalpy": -1.2, "minus_T_times_entropy": 3.9}, "the_same_rise_by_the_structures'_B3LYP-D4_kJ_per_mol": 48.4}, "rates": [{"celsius": 25, "barrier_by_ωB97M-V_kJ_per_mol": 56.9, "log10_of_the_rate_per_second_with_1_mol_per_L_of_etchant": {"ωB97M-V": 2.8, "PBE0-D3(BJ)": 3.6, "r²SCAN-D4": 2.9, "LC-ωPBE-D3(BJ)": 3.0, "ωB97M-V in C-PCM": 0.1}, "log10_of_the_dilute_rate_constant_from_the_separate_reactants_by_ωB97M-V_L_per_mol_s": 4.1}, {"celsius": 80, "barrier_by_ωB97M-V_kJ_per_mol": 62.2, "log10_of_the_rate_per_second_with_1_mol_per_L_of_etchant": {"ωB97M-V": 3.7, "PBE0-D3(BJ)": 4.9, "r²SCAN-D4": 4.4, "LC-ωPBE-D3(BJ)": 3.8, "ωB97M-V in C-PCM": 2.0}}, {"celsius": 160, "barrier_by_ωB97M-V_kJ_per_mol": 80.7, "log10_of_the_rate_per_second_with_1_mol_per_L_of_etchant": {"ωB97M-V": 3.2, "PBE0-D3(BJ)": 4.3, "r²SCAN-D4": 4.9, "LC-ωPBE-D3(BJ)": 3.4, "ωB97M-V in C-PCM": 3.0}}], "another_path": {"mechanism": "associative: the centre takes a new group, and the bond breaks afterwards", "points": ["the reactants' complex", "saddle 1", "intermediate 1", {"point": "saddle 4", "what": "Between the two ends of its descents, Ge2–O5 breaks and H20 moves from O11 to O5.", "unstable_mode_per_cm": "55i", "that_mode_mostly_changes": ["Ge2–O5"], "free_energy_at_25_C_kJ_per_mol": {"ωB97M-V": 50.5, "PBE0-D3(BJ)": 42.9, "r²SCAN-D4": 38.5, "LC-ωPBE-D3(BJ)": 50.7, "ωB97M-V in C-PCM": 51.2}, "energy_without_thermal_terms_by_ωB97M-V_kJ_per_mol": -21.8, "centre": "Ge2", "centre's_charge": 1.84, "centre's_neighbours": [{"atoms": "Ge2–O5", "group": "OH(Si), which leaves", "length_ang": 2.747, "bond_order": 0.08, "charge": -0.91, "hydrogen_bonds_accepted": 0}, {"atoms": "Ge2–O1", "group": "OH", "length_ang": 1.764, "bond_order": 0.79, "charge": -0.82, "hydrogen_bonds_accepted": 1, "angle_from_the_leaving_atom": 70}, {"atoms": "Ge2–O3", "group": "OH", "length_ang": 1.754, "bond_order": 0.82, "charge": -0.83, "hydrogen_bonds_accepted": 0, "angle_from_the_leaving_atom": 82}, {"atoms": "Ge2–F4", "group": "F", "length_ang": 1.773, "bond_order": 0.6, "charge": -0.56, "hydrogen_bonds_accepted": 1, "angle_from_the_leaving_atom": 169}, {"atoms": "Ge2–O10", "group": "O(P)", "length_ang": 1.761, "bond_order": 0.73, "charge": -0.94, "hydrogen_bonds_accepted": 0, "angle_from_the_leaving_atom": 84}]}, "the products' complex"], "barrier_at_25_C_kJ_per_mol": {"ωB97M-V": 57.9, "PBE0-D3(BJ)": 54.6, "r²SCAN-D4": 59.5, "LC-ωPBE-D3(BJ)": 58.1, "ωB97M-V in C-PCM": 72.5}}, "net_reaction": {"about": "That bond's reaction with the neutral reagent, between separate molecules in the continuum with no explicit water, each at 1 mol/L but for water, which is pure. Against eight measured equilibria, ωB97M-V's net reactions are 28 kJ/mol (109%) too favourable for the four in which HF replaces a borate's OH, and 6 (47%) off on average for the rest.", "smiles": "O=P(O)(O)O + [OH][Ge]([OH])([F])[O][SiH3] >> O=P(O)(O)[O][Ge]([OH])([OH])[F] + O[SiH3]", "free_energy_at_25_C_kJ_per_mol": {"ωB97M-V": 7.7, "PBE0-D3(BJ)": 6.5, "r²SCAN-D4": 6.3, "LC-ωPBE-D3(BJ)": 8.5, "CCSD(T)": 8.2, "ωB97M-V in C-PCM": 8.3}, "energy_without_thermal_terms_by_ωB97M-V_kJ_per_mol": 0.4}, "other_saddles_or_held_points": {"about": "These are the structures' own B3LYP-D4 energies, with no thermal terms, above the reactants' complex. None is on the paths above.", "list": [{"between": ["an adduct", "an adduct"], "is_a_saddle": true, "energy_kJ_per_mol": 25.8, "changing_bonds_ang": ["Ge–O 2.82"]}, {"between": ["an adduct", "an adduct"], "is_a_saddle": true, "energy_kJ_per_mol": 29.8, "changing_bonds_ang": ["O–H 1.28", "O–H 1.61", "O–H 1.15"]}, {"between": ["the products' complex", "an adduct"], "is_a_saddle": true, "energy_kJ_per_mol": 39.6, "changing_bonds_ang": ["Ge–O 3.12"]}, {"between": ["intermediate 1", "an adduct"], "is_a_saddle": true, "energy_kJ_per_mol": 40.7, "changing_bonds_ang": ["O–H 1.05", "Ge–O 3.02", "O–H 1.47"]}]}, "starts_in_the_search": 9414, "series": ["Ge–OSiH₃, with OH or F on the centre, in which what changes is the number of F groups on the centre", "Ge(OH)₂F–OSiH₃ with each etchant"], "structures_ang": {"the separate cluster": ["O -0.633 0.822 -1.717", "Ge 0.634 -0.098 -0.923", "O 2.183 0.728 -1.031", "F 0.801 -1.667 -1.704", "O 0.139 -0.452 0.711", "Si -1.137 -0.211 1.744", "H -0.406 1.087 -2.625", "H 2.908 0.235 -0.610", "H -2.384 -0.746 1.149", "H -0.810 -0.936 2.991", "H -1.296 1.237 2.016"], "the reactants' complex": ["O 2.294 1.028 1.425", "Ge 1.369 -0.402 1.841", "O 1.603 -1.840 0.872", "F 1.895 -0.856 3.451", "O -0.357 -0.039 2.006", "Si -1.276 1.345 2.147", "O -1.563 -2.164 -1.258", "P -0.685 -1.015 -1.834", "O -1.315 0.300 -1.281", "O 0.782 -1.149 -1.592", "O -0.912 -1.077 -3.401", "O 2.306 1.095 -1.265", "O -0.007 2.472 -1.615", "O -1.857 -2.279 1.272", "H 2.385 1.111 0.434", "H 1.314 -1.670 -0.066", "H -1.266 1.799 3.557", "H -2.649 0.980 1.737", "H -0.734 2.414 1.279", "H -1.832 -0.954 -3.695", "H -0.793 1.179 -1.419", "H -1.323 -1.535 1.629", "H 1.856 0.239 -1.477", "H 3.122 1.118 -1.787", "H 0.922 2.147 -1.514", "H -0.158 3.057 -0.856", "H -1.458 -3.082 1.642", "H -1.663 -2.220 -0.232"], "saddle 1": ["O 2.013 -0.189 2.046", "Ge 1.408 -1.563 1.138", "O -0.068 -2.308 1.776", "F 2.659 -2.757 1.513", "O 1.456 -1.525 -0.624", "Si 2.438 -0.811 -1.772", "O -2.145 -0.637 1.963", "P -1.725 0.357 0.813", "O -2.395 -0.104 -0.527", "O -2.453 1.670 1.209", "O -0.235 0.446 0.692", "O 0.556 2.462 -0.998", "O -1.746 3.674 -0.203", "O -1.117 -2.022 -1.692", "H 1.386 0.548 1.917", "H -0.248 -3.186 1.394", "H 3.428 -1.805 -2.245", "H 1.560 -0.393 -2.886", "H 3.133 0.354 -1.181", "H -1.482 -1.377 2.031", "H -1.914 -0.872 -1.001", "H -2.197 2.508 0.655", "H 1.385 2.858 -0.689", "H 0.392 1.701 -0.393", "H -1.569 4.461 0.336", "H -0.859 3.368 -0.532", "H -0.211 -1.966 -1.319", "H -1.450 -2.893 -1.422"], "intermediate 1": ["O 2.108 -1.642 -0.701", "Ge 1.277 -0.054 -0.775", "O 1.924 1.418 0.017", "F 2.099 0.362 -2.378", "O -0.348 0.041 -1.557", "Si -0.736 0.479 -3.120", "O 0.460 -0.473 0.922", "P -0.878 -1.000 1.427", "O -1.971 -0.692 0.342", "O -1.313 -0.359 2.754", "O -0.822 -2.516 1.721", "O 0.727 -3.787 0.202", "O -1.710 2.093 2.743", "O -0.054 3.134 0.929", "H 2.659 -1.772 -1.490", "H 2.479 1.913 -0.608", "H -2.216 0.435 -3.172", "H -0.176 -0.480 -4.099", "H -0.266 1.850 -3.418", "H 0.395 3.929 1.255", "H -0.188 -3.080 1.103", "H -1.501 0.690 2.744", "H 1.328 -4.366 0.697", "H 1.295 -3.058 -0.162", "H -1.095 2.496 2.064", "H -2.609 2.295 2.439", "H 0.668 2.531 0.634", "H -1.535 -0.390 -0.513"], "saddle 2": ["O 1.689 2.079 -1.014", "Ge 1.094 0.551 -0.328", "O 1.809 -0.234 1.118", "F 2.150 -0.482 -1.461", "O -0.033 1.547 0.902", "Si 0.468 2.240 2.350", "O -2.749 -0.792 -0.633", "P -1.403 -1.270 -1.063", "O -1.442 -1.887 -2.499", "O -0.794 -2.392 -0.159", "O -0.394 -0.077 -1.130", "O 0.982 -2.027 -3.411", "O -2.388 1.640 0.333", "O -0.149 -1.805 2.252", "H 2.344 1.904 -1.710", "H 2.548 -0.814 0.870", "H -0.464 3.359 2.615", "H 1.851 2.732 2.185", "H 0.394 1.253 3.449", "H -2.634 0.727 -0.015", "H -0.517 -1.980 -2.924", "H -0.611 -2.158 0.823", "H 1.095 -1.597 -4.273", "H 1.463 -1.455 -2.771", "H 0.599 -1.206 2.021", "H -2.928 1.792 1.126", "H -0.794 -1.246 2.713", "H -1.186 1.599 0.632"], "intermediate 2": ["O 1.537 2.237 -0.951", "Ge 1.035 0.614 -0.443", "O 1.941 -0.361 0.753", "F 1.850 -0.230 -1.872", "O 0.156 1.436 1.131", "Si 0.887 1.912 2.581", "O -2.858 -0.674 -0.269", "P -1.609 -1.056 -0.982", "O -1.891 -1.437 -2.472", "O -0.869 -2.300 -0.384", "O -0.599 0.143 -1.024", "O 0.336 -1.491 -3.791", "O -2.327 1.551 1.147", "O 0.162 -2.097 1.960", "H 2.070 2.189 -1.762", "H 2.620 -0.905 0.320", "H 0.049 3.002 3.124", "H 2.246 2.383 2.255", "H 0.927 0.772 3.521", "H -2.655 2.329 0.669", "H -1.044 -1.510 -3.039", "H -0.529 -2.225 0.580", "H 0.682 -2.387 -3.925", "H 0.950 -1.069 -3.150", "H 0.874 -1.466 1.706", "H -2.637 0.759 0.628", "H -0.392 -1.618 2.597", "H -0.912 1.499 1.092"], "saddle 3": ["O 2.019 0.392 0.223", "Ge 1.225 0.054 -1.328", "O 1.349 1.164 -2.685", "F 2.203 -1.343 -1.793", "O -0.075 2.011 -0.287", "Si -0.482 3.372 -1.151", "O -2.869 -0.790 -1.468", "P -1.654 -0.918 -0.435", "O -1.662 -2.327 0.056", "O -0.380 -0.678 -1.377", "O -1.717 0.194 0.586", "O 0.636 -3.409 0.849", "O -0.625 -0.302 2.991", "O 1.492 -1.403 2.123", "H 1.636 1.217 0.579", "H 2.246 1.523 -2.794", "H 0.783 4.042 -1.518", "H -1.302 4.270 -0.299", "H -1.257 3.025 -2.367", "H -0.797 1.457 0.137", "H 1.178 -3.602 0.068", "H 0.633 -0.988 2.537", "H 1.185 -2.253 1.597", "H -0.230 -3.057 0.497", "H -1.102 -0.117 2.137", "H -1.202 -0.901 3.490", "H 1.788 -0.743 1.431", "H -3.021 0.110 -1.802"], "the products' complex": ["O 1.067 -3.615 -0.918", "Ge 0.066 -2.224 -0.392", "O 0.125 -1.641 1.296", "F -1.364 -3.320 0.036", "O -1.509 1.652 0.840", "Si -2.792 0.760 1.429", "O 2.139 0.346 1.030", "P 2.284 0.145 -0.456", "O 3.834 0.018 -0.746", "O 1.832 1.398 -1.288", "O 1.561 -1.092 -0.978", "O -0.934 -1.363 -1.631", "O -0.742 1.280 -1.656", "O 0.675 2.076 2.039", "H 0.564 -4.436 -0.793", "H 0.823 -0.967 1.418", "H -2.981 -0.455 0.605", "H -2.459 0.410 2.827", "H -4.028 1.578 1.398", "H 1.339 1.378 1.605", "H 4.077 -0.144 -1.675", "H 0.994 2.974 1.837", "H -0.875 0.292 -1.747", "H -1.842 -1.705 -1.611", "H -1.168 1.702 -2.418", "H 0.838 1.426 -1.487", "H -1.281 1.582 -0.133", "H -0.240 1.945 1.568"], "saddle 4": ["O 1.602 0.966 0.763", "Ge 0.978 0.517 -0.825", "O 1.027 1.628 -2.181", "F 2.127 -0.769 -1.236", "O -0.548 2.521 0.270", "Si -0.963 3.835 -0.651", "O -3.029 -0.472 -1.221", "P -1.907 -0.572 -0.084", "O -1.885 -1.965 0.482", "O -0.550 -0.354 -0.912", "O -2.139 0.573 0.851", "O 0.234 -2.975 1.391", "O 1.718 -3.471 -0.667", "O 1.470 -1.095 2.633", "H 1.067 1.729 1.068", "H 1.829 2.178 -2.189", "H 0.296 4.525 -1.009", "H -1.830 4.757 0.127", "H -1.691 3.424 -1.877", "H -1.258 1.868 0.558", "H 0.812 -3.209 0.582", "H 0.965 -0.780 3.399", "H 0.721 -2.232 1.906", "H -0.646 -2.562 1.024", "H 1.897 -2.577 -1.018", "H 1.236 -3.932 -1.372", "H 1.522 -0.326 2.020", "H -3.055 -1.230 -1.830"]}, "run_times": ["search by a learned potential (OrbMol-v2) plus a model of solvation (28 atoms): 776 s on 32 vCPUs (AMD EPYC).", "convergence of saddles, with the descents to their ends, by B3LYP-D4 in C-PCM water, in PySCF, 9 runs (28 atoms): 495 to 1,181 s each on 16 vCPUs (AMD EPYC, Intel Xeon).", "relaxation of the lowest candidates by B3LYP-D4 in C-PCM water, in PySCF, 6 runs (28 atoms): 124 to 567 s each on 16 vCPUs (AMD EPYC, Intel Xeon).", "vibrations by B3LYP-D4 in C-PCM water, in PySCF, 9 runs (28 atoms): 754 to 911 s each on 32 vCPUs (AMD EPYC, Intel Xeon).", "def2-TZVPD single points in PySCF, in four functionals in SMD water, and in ωB97M-V also in C-PCM and a vacuum, 15 runs (28 atoms): 584 to 1,171 s each on 8 vCPUs (AMD EPYC, Intel Xeon).", "search by a learned potential (OrbMol-v2) plus a model of solvation, 3 runs (11 to 17 atoms): 71 to 428 s each on 16 vCPUs (AMD EPYC, Intel Xeon).", "relaxation of the lowest candidates by B3LYP-D4 in C-PCM water, in PySCF, 4 runs (6 to 17 atoms): 17 to 276 s each on 4 vCPUs (AMD EPYC).", "vibrations by B3LYP-D4 in C-PCM water, in PySCF, 3 runs (6 to 11 atoms): 21 to 219 s each on 4 vCPUs (AMD EPYC).", "vibrations by B3LYP-D4 in C-PCM water, in PySCF, 2 runs (13 to 17 atoms): 180 to 212 s each on 16 vCPUs (AMD EPYC, Intel Xeon).", "search by a learned potential (OrbMol-v2) plus a model of solvation, 2 runs (6 to 8 atoms): 18 to 161 s each on 4 vCPUs (AMD EPYC).", "relaxation of the lowest candidates by B3LYP-D4 in C-PCM water, in PySCF (13 atoms): 251 s on 8 vCPUs (Intel Xeon).", "def2-TZVPD single points in PySCF, in four functionals in SMD water, and in ωB97M-V also in C-PCM and a vacuum, 5 runs (6 to 17 atoms): 39 to 315 s each on 4 vCPUs (AMD EPYC)."]}